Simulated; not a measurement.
{"formula": "Ba7Al(BO3)6", "space_group": "R-3", "property": "electric field gradients and quadrupole couplings", "method": {"name": "r²SCAN", "program": "dft", "known_error": "In our tests on 74 crystals, none a known magnet or with a U, 83 quadrupole couplings lay typically 10% from the measured ones, but small ones can be far off, and in four salts with nearly degenerate d orbitals Fe's Mössbauer splittings were mostly 1.6 to 3 times too large."}, "notes": ["The gradients are for atoms at rest. Vzz is the tensor's principal value of largest size. A coupling is the size of eQVzz/h, for the isotope's tabulated quadrupole moment Q (Stone, IAEA, INDC(NDS)-0833, 2021). A site's number counts its element's sites in the structure's order.", "The gradients are those of the magnetic state, whose order, uneven filling of the orbitals or slight distortion can give a site a gradient or an asymmetry that the structure's symmetry forbids. Where it makes a site's atoms differ, the largest is given. An NQR line leaves out the hyperfine field of that order, which would split it.", "The remaining notes are on the crystal's structure and ground state.", "Without a U, r²SCAN can turn an insulating oxide or halide with moments into a metal.", "r²SCAN can give a metal moments that are too large, or that the real one lacks, and can choose the wrong order."], "caution": "Some of these results are doubtful; see the notes after them.", "values": {"sites": {"Ba1": {"Vzz_1e21_V_per_m2": -8.18, "asymmetry": 0.0, "isotope": "137Ba", "quadrupole_coupling_size_MHz": 46.7, "highest_NQR_line_MHz": 23.3}, "Ba2": {"Vzz_1e21_V_per_m2": -14.8, "asymmetry": 0.62, "isotope": "137Ba", "quadrupole_coupling_size_MHz": 84.2, "highest_NQR_line_MHz": 44.8}, "Al": {"Vzz_1e21_V_per_m2": -0.02}, "B": {"Vzz_1e21_V_per_m2": 2.6, "asymmetry": 0.16, "isotope": "11B", "quadrupole_coupling_size_MHz": 2.55, "highest_NQR_line_MHz": 1.28}, "O1": {"Vzz_1e21_V_per_m2": -4.13, "asymmetry": 0.75, "isotope": "17O", "quadrupole_coupling_size_MHz": 2.56, "highest_NQR_line_MHz": 0.705}, "O2": {"Vzz_1e21_V_per_m2": 6.18, "asymmetry": 0.69, "isotope": "17O", "quadrupole_coupling_size_MHz": 3.83, "highest_NQR_line_MHz": 1.07}, "O3": {"Vzz_1e21_V_per_m2": 4.19, "asymmetry": 0.97, "isotope": "17O", "quadrupole_coupling_size_MHz": 2.59, "highest_NQR_line_MHz": 0.689}}}, "structure": {"cell": {"a": 13.037, "c": 9.512}, "sites": [["Ba", "3a", 0, 0, 0], ["Ba", "18f", 0.0424, 0.4725, 0.2984], ["Al", "3b", 0, 0, 0.5], ["B", "18f", 0.0587, 0.1884, 0.2575], ["O", "18f", 0.0087, 0.2535, 0.2116], ["O", "18f", 0.0351, 0.1396, 0.3917], ["O", "18f", 0.0382, 0.8637, 0.1727]], "relaxed_in": "r²SCAN", "starting_structure": "a guess, made by putting other elements into another crystal's structure, and relaxing or resizing it with learned potentials"}, "ground_state": {"method": "r²SCAN", "program": "dft", "energy_above_hull_meV_per_atom": 11, "magnetic_order": "ferromagnetic", "kind_of_order_is_decided_in_this_method": false}, "notes_on_the_results": {"notes": ["By Löwdin's projections, Al's p orbital along the axis of Vzz holds 0.40 electrons, and the two across it 0.44 each on average. These counts move charge from anions to cations, so they compare only between sites with like neighbours, and to about 0.03 electron. In our tests an imbalance of under 0.2 electron followed the gradient poorly.", "At Ba1, Ba2, B, O1, O2 and O3, a coarser mesh of k-points may change the gradient by up to a quarter, or by 0.04 × 10²¹ V/m² where it is small.", "At Al the asymmetry comes out as 0.00, with Vzz along c, and 27Al's coupling and highest NQR line as 0.055 and 0.016 MHz. Only Vzz is given as a value, and it shows only that the gradient is near zero, since in a metal so small a one may be mostly the k-mesh's noise.", "Where the asymmetry is near 1, Vzz's sign and axis say little.", "The remaining notes are on the crystal's structure and ground state.", "The magnetic order is undecided, since no order with opposed spins was tried.", "The ground state's Fermi level lies less than 0.1 eV below a gap of about 5.1 eV, with 1 hole between them for every 32 atoms. A functional without exact exchange, or a high symmetry, can spread out a carrier that the real crystal traps."]}, "run_times": {"this_property": ["r²SCAN single point with electric field gradients, 2 runs (32 atoms, spin-polarised): 57 s (5×5×5 k-mesh) and 70 s (208 k-points) on 16 vCPUs (AMD EPYC).", "r²SCAN single point (32 atoms, 6×6×6 k-mesh, spin-polarised): 92 s on 16 vCPUs (AMD EPYC).", "Together these used 58 vCPU-minutes."]}}